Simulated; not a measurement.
{"material": "amorphous Hf₆₉La₂₆Zr₅ oxynitride with 7% N", "family": "amorphous high-κ oxides", "design": {"base": "Hf", "second": "La", "second_percent": 26, "third": "Zr", "third_percent": 5, "fourth": null, "fourth_percent": 0, "nitrogen": 7}, "nominal_atomic_percent": {"Hf": 24.58, "La": 9.26, "N": 4.51, "O": 59.87, "Zr": 1.78}, "method": "One cell of this glass, which learned potentials quenched from the melt and DFT then relaxed. One cell's values scatter about the glass's. Springs kept the hot anions from pairing. So fast a quench leaves more disorder than a real glass has, and the composition may really crystallise or unmix. VASP then calculated the cells in r²SCAN+rVV10 at one k-point, without spin. A cell counts as relaxed if no force is over 0.15 eV/Å. A learned potential proposes how the ions follow a strain or a field, and directions in which it slides are pinned. That can leave one cell's modulus a fifth too high. The moduli are Voigt's averages, an upper bound. Neighbours are counted within 1.32 times the cation's usual distance to its three nearest anions, and their means are over the cations. The mean bond length averages each kind of bond's median. The formation energy is from the elements' crystals and molecules, whose runs had their own cutoff and k-meshes, with no correction. The electrons' responses are plain r²SCAN's. The spectrum is of independent electrons on a finer mesh, with the empty bands raised by HSE06's shift. Tauc's line is fitted where α is 30,000 to 200,000 per cm, and no gap is given where it ends well below the cells' lowest transitions. The index is at 633 nm, from ε∞ in a finite field, with that spectrum's dispersion.", "check_against_measurements": {"summary": "Against measurements on dense films and bulk glasses of oxides and oxynitrides, this method's mean error, and its root-mean-square error in a change, were: density 1% low and 5% (45 cases); Young's modulus 18% low and 21% (29 cases); index 1% high and 3% (34 cases); dielectric constant κ 3% low and 37% (76 cases); Tauc gap 13% low and 23% (31 cases, and 1 with no value). Over amorphous materials of all sorts, they were 1% high and 2% for 50 bond lengths, and 1% high and 13% for 53 coordination numbers. No formation energy or thermal conductivity was compared.", "properties": {"density": {"bar": "met", "least_change_taken_as_resolved": "12%"}, "Young's modulus": {"bar": "missed, with an error in a change of 21% (23% among films), against a bar of 11% and 64% for predicting no change", "least_change_taken_as_resolved": "26%"}, "refractive index": {"bar": "missed, with an error in a change of 4.1% among films, against a bar of 3.5% and 19% for predicting no change", "least_change_taken_as_resolved": "7%"}, "dielectric constant κ": {"bar": "missed, with an error in a change of 37% (45% among films), against a bar of 15% and 90% for predicting no change", "least_change_taken_as_resolved": "57%"}, "Tauc gap": {"bar": "missed, with an error in a change of 23%, against a bar of 9% and 39% for predicting no change", "least_change_taken_as_resolved": "26%"}, "mean bond length": {"bar": "missed, with an error in a change of 2.7% among films, against a bar of 2% and 22% for predicting no change", "least_change_taken_as_resolved": "4%"}, "mean coordination number": {"bar": "missed, with an error in a change of 13% (15% among films), against a bar of 10% and 69% for predicting no change", "least_change_taken_as_resolved": "17%"}}}, "atoms_in_the_cell": {"Hf": 25, "La": 9, "N": 5, "O": 60, "Zr": 2}, "density_g_per_cm3": 8.095, "youngs_modulus_gpa": 112.121, "mean_coordination": 6.167, "mean_bond_length_angstrom": 2.198, "formation_energy_ev_per_atom": -3.574, "static_dielectric_constant": 18.14, "refractive_index": 2.094, "tauc_gap_ev": 4.723, "bulk_modulus_gpa": 112.46, "shear_modulus_gpa": 42.03, "electronic_dielectric_constant": 4.24, "hse06_gap_between_levels_at_gamma_ev": 4.22, "failures": [], "structure_from_the_learned_potential": {"cubic_cell_side_angstrom": 11.265, "positions_angstrom": {"Hf": [[0.926, 2.17, 7.189], [6.215, 1.672, 5.669], [5.121, 9.635, 3.935], [2.933, 0.62, 5.155], [9.218, 3.106, 4.659], [7.783, 9.946, 6.395], [7.605, 8.607, 0.801], [6.572, 5.792, 10.891], [5.591, 0.686, 0.922], [7.665, 4.821, 7.582], [4.707, 9.779, 7.23], [2.128, 0.635, 1.917], [1.81, 7.736, 4.187], [3.5, 3.544, 0.517], [1.129, 6.257, 1.129], [4.636, 1.915, 8.741], [1.243, 3.884, 3.594], [6.723, 10.988, 9.485], [3.7, 3.666, 6.069], [6.698, 3.64, 2.33], [8.069, 2.434, 10.793], [4.017, 5.897, 3.051], [8.004, 0.48, 3.039], [8.965, 1.642, 7.734], [9.386, 5.286, 1.534]], "La": [[10.68, 11.077, 10.363], [0.347, 5.483, 6.629], [7.727, 7.1, 4.02], [11.154, 9.942, 6.003], [10.175, 7.409, 9.73], [4.019, 8.866, 0.409], [0.305, 3.437, 10.441], [3.363, 5.773, 9.306], [10.684, 9.044, 2.054]], "N": [[8.807, 7.156, 1.971], [6.056, 1.629, 10.254], [3.97, 7.7, 4.293], [7.731, 4.287, 0.577], [6.318, 10.202, 0.03]], "O": [[8.56, 10.088, 2.206], [7.878, 3.067, 6.313], [4.107, 7.873, 7.492], [0.665, 10.89, 1.15], [6.973, 0.821, 7.428], [1.15, 7.764, 6.095], [2.039, 5.658, 4.312], [9.332, 9.328, 11.023], [5.896, 5.455, 2.533], [2.91, 7.134, 1.789], [8.04, 7.125, 10.551], [1.908, 1.842, 3.541], [6.772, 6.004, 6.148], [7.465, 1.666, 1.432], [6.333, 5.386, 8.956], [1.043, 0.641, 5.83], [5.366, 3.006, 7.182], [6.004, 8.806, 5.652], [3.46, 3.076, 9.754], [0.81, 9.473, 3.946], [10.295, 2.48, 6.397], [0.09, 4.53, 2.003], [2.866, 4.384, 2.307], [0.273, 9.443, 8.572], [2.035, 4.97, 11.075], [0.408, 7.083, 2.867], [1.732, 3.463, 5.661], [9.346, 10.943, 7.146], [8.446, 4.514, 3.263], [10.542, 5.521, 11.112], [8.448, 3.269, 8.93], [7.083, 2.423, 3.964], [5.816, 7.505, 0.37], [1.929, 2.207, 0.695], [7.465, 0.042, 4.971], [5.92, 11.232, 2.826], [2.741, 10.044, 6.747], [1.165, 6.691, 8.549], [4.67, 11.111, 8.74], [4.912, 11.118, 5.668], [8.533, 0.637, 9.608], [9.378, 5.752, 7.638], [4.992, 2.666, 1.603], [3.059, 8.305, 9.771], [3.035, 1.803, 7.206], [11.012, 1.472, 8.682], [6.334, 8.564, 2.787], [4.617, 4.949, 4.79], [6.697, 9.471, 8.078], [3.284, 10.691, 3.538], [1.021, 3.914, 8.228], [9.638, 1.495, 3.653], [8.978, 8.707, 5.452], [3.601, 5.396, 7.072], [4.361, 2.148, 4.853], [4.678, 5.078, 11.203], [10.768, 4.35, 4.593], [3.702, 0.009, 0.828], [9.938, 2.075, 0.043], [0.518, 7.87, 0.218]], "Zr": [[4.857, 6.709, 5.998], [1.938, 8.483, 8.101]]}}, "structure_relaxed_by_dft": {"cubic_cell_side_angstrom": 11.241, "positions_angstrom": {"Hf": [[0.916, 2.154, 7.166], [6.201, 1.661, 5.644], [5.12, 9.616, 3.93], [2.93, 0.595, 5.153], [9.199, 3.103, 4.656], [7.777, 9.928, 6.376], [7.574, 8.599, 0.777], [6.553, 5.786, 10.855], [5.569, 0.705, 0.941], [7.664, 4.811, 7.57], [4.717, 9.747, 7.214], [2.099, 0.623, 1.915], [1.823, 7.726, 4.145], [3.487, 3.541, 0.513], [1.106, 6.237, 1.143], [4.62, 1.908, 8.722], [1.239, 3.86, 3.587], [6.703, 10.963, 9.473], [3.691, 3.64, 6.063], [6.686, 3.641, 2.33], [8.055, 2.429, 10.772], [4.005, 5.875, 3.058], [7.985, 0.492, 3.024], [8.943, 1.642, 7.72], [9.361, 5.267, 1.527]], "La": [[10.66, 11.037, 10.319], [0.391, 5.472, 6.601], [7.676, 7.083, 3.99], [11.128, 9.904, 5.977], [10.164, 7.383, 9.705], [3.998, 8.859, 0.427], [0.307, 3.426, 10.414], [3.357, 5.788, 9.296], [10.64, 9.013, 2.057]], "N": [[8.787, 7.14, 1.948], [6.045, 1.63, 10.24], [3.997, 7.663, 4.314], [7.712, 4.288, 0.574], [6.288, 10.196, 0.049]], "O": [[8.532, 10.062, 2.208], [7.865, 3.067, 6.308], [4.104, 7.85, 7.492], [0.66, 10.838, 1.132], [6.971, 0.815, 7.406], [1.165, 7.762, 6.064], [2.033, 5.644, 4.31], [9.285, 9.328, 10.98], [5.895, 5.46, 2.551], [2.868, 7.156, 1.853], [8.017, 7.11, 10.508], [1.905, 1.822, 3.542], [6.785, 5.973, 6.117], [7.448, 1.688, 1.433], [6.297, 5.371, 8.923], [1.037, 0.627, 5.818], [5.361, 2.991, 7.166], [6.013, 8.783, 5.635], [3.448, 3.075, 9.734], [0.823, 9.462, 3.914], [10.275, 2.465, 6.374], [0.082, 4.5, 1.997], [2.845, 4.375, 2.307], [0.257, 9.42, 8.54], [2.039, 4.969, 11.071], [0.378, 7.051, 2.878], [1.721, 3.446, 5.645], [9.342, 10.923, 7.124], [8.432, 4.516, 3.257], [10.534, 5.502, 11.086], [8.439, 3.277, 8.919], [7.083, 2.429, 3.963], [5.794, 7.503, 0.357], [1.922, 2.194, 0.692], [7.457, 0.046, 4.953], [5.91, 11.235, 2.834], [2.749, 10.028, 6.72], [1.16, 6.69, 8.536], [4.662, 11.082, 8.721], [4.918, 11.093, 5.662], [8.513, 0.639, 9.582], [9.378, 5.745, 7.627], [4.98, 2.681, 1.606], [3.038, 8.296, 9.758], [3.025, 1.784, 7.19], [10.988, 1.48, 8.67], [6.307, 8.567, 2.743], [4.604, 4.928, 4.787], [6.695, 9.451, 8.062], [3.285, 10.631, 3.536], [1.032, 3.898, 8.207], [9.625, 1.504, 3.635], [8.961, 8.705, 5.396], [3.582, 5.363, 7.068], [4.351, 2.132, 4.837], [4.663, 5.083, 11.202], [10.746, 4.351, 4.584], [3.689, 0.005, 0.846], [9.92, 2.064, 0.051], [0.506, 7.857, 0.229]], "Zr": [[4.858, 6.672, 6.01], [1.936, 8.478, 8.074]]}}, "run_times": ["melt and quench on the learned potential PET-MAD-S 1.6 (with VASP's single points, to correct its pressure), 6 runs (101 atoms): 7,143 to 11,979 s each on 4 vCPUs (AMD EPYC).", "r²SCAN+rVV10 relaxation in VASP, 6 runs (101 atoms): 568 to 5,389 s each on 16 vCPUs (AMD EPYC, Intel Xeon).", "r²SCAN response to a field in VASP, 4 runs (101 atoms): 2,280 to 4,206 s each on 16 vCPUs (AMD EPYC).", "r²SCAN+rVV10 force constants in VASP, 4 runs (101 atoms): 555 to 1,772 s each on 16 vCPUs (AMD EPYC, Intel Xeon).", "r²SCAN+rVV10 elastic constants in VASP, 6 runs (101 atoms): 830 to 2,378 s each on 16 vCPUs (AMD EPYC, Intel Xeon).", "HSE06 levels in VASP, 4 runs (101 atoms): 349 to 986 s each on 16 vCPUs (AMD EPYC, Intel Xeon).", "r²SCAN optical spectrum in VASP, 4 runs (101 atoms): 990 to 1,593 s each on 16 vCPUs (AMD EPYC)."]}